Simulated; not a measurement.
{"formula": "AlN", "space_group": "P6_3mc", "property": "the optical frequencies, with the atoms that move in each", "method": {"name": "lattice dynamics at Γ, starting from the crystal as relaxed in SCAN", "program": "VASP 6.6.1", "run_in": "SCAN", "as_run": ["VASP calculated the vibrations at Γ from displacements in SCAN, for the relaxed crystal."], "in_general": "The harmonic frequencies at the zone centre of the primitive cell are calculated in the ground state's own method and magnetic order, for a metal or an insulator. They leave out the longitudinal shift, anharmonicity and the rest of the zone, so they can't show that a crystal is stable. Against 15 or more crystals' measurements, r²SCAN's and HSE06's highest frequency was typically 2 or 3% off, more if soft. Our DFT code gives the force constants, or VASP the forces on displaced atoms, from which our own scripts take them. The scripts impose the crystal's symmetry and the acoustic sum rule, and find the modes."}, "notes": ["VASP calculated the vibrations at Γ from displacements in SCAN, for the relaxed crystal."], "structure": {"cell": {"a": 3.101, "c": 4.968}, "sites": [["Al", "2b", "1/3", "2/3", 0], ["N", "2b", "1/3", "2/3", 0.3817]], "relaxed_in": "SCAN", "starting_structure": "a measured one from the Crystallography Open Database"}, "values": {"lowest_optical_vibration_at_Γ_in_cm⁻¹": 250, "highest_vibration_at_Γ_without_the_longitudinal_shift_in_cm⁻¹": 744}, "notes_on_the_results": {"notes": ["Optical vibrations at Γ in cm⁻¹, each with the element that has the largest share of its kinetic energy: 250 (×2, 71% Al), 560 (100% Al), 625 (66% N), 671 (×2, 71% N), 684 (×2, 66% N), 744 (100% N). In a polar crystal these are the transverse frequencies.", "Each element's frequency in cm⁻¹, if one of its atoms moved in every primitive cell, all in step, with the other atoms held, as a root mean square over sites and directions: Al 431 and N 592. That leaves out the forces between an atom and its own copies, the nearest 3.1 Å away, so an atom that moved alone could be far faster. The root mean square of all the frequencies at Γ, with the three acoustic ones as zero, is 518 cm⁻¹."]}, "run_times": {"this_calculation": ["VASP, SCAN forces in one displaced cell for Γ phonons, 4 runs (4 atoms, 320 k-points): 32 to 44 s each on 16 vCPUs, summing to 2.5 min."]}}